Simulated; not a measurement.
{"guest": "N", "face": "IrSi(011)", "about": "N in place of Ir, from the face inwards. That bears on whether it gathers at the face of a growing film of IrSi, or is buried in it. The face was cut from the crystal with a = 5.56, b = 3.29, c = 6.27 Å, with Si outermost.", "method": "Plane-wave PAW DFT in VASP 6.6.1, with its usual datasets at 450 eV. rev-vdW-DF2 made the structures, from the proposals of the learned potential PET-MAD. RPBE, BEEF-vdW and r²SCAN+rVV10 are single points on those, with all lengths scaled to each one's own lattice. The face is an ideal one, in a small cell with no other defect, and energies are electronic unless they say otherwise. The slab is Ir32Si32, 10.3 Å thick with its lowest 20 atoms held, in a cell of 0.79 nm² by 24.1 Å. Its k-mesh is 3×3 for structures and 4×4 shifted for energies, which are extrapolated from a Gaussian smearing of 0.2 eV, and have a dipole correction. The slab's runs have no spin, and each state was tested for a magnet from one start in rev-vdW-DF2. Against rev-vdW-DF2's, lengths are +0.6% in RPBE, +0.3% in BEEF-vdW, -0.5% in r²SCAN+rVV10. The guest is counted from NH3 less 3/2 H2, in the gas, and the atom that it replaces from solid Ir, which needn't be in equilibrium with this compound.", "search": "One Ir atom was replaced in each of 3 of its planes. At each site, PET-MAD relaxed 32 starts up to 1.5 Å off the site, and DFT the lowest one or two that stayed within 2.4 Å of it and left the other atoms on theirs. Any structure in which whole planes of the film had slid was set aside, even if lower, since these values are for the unfaulted film. The guest may be lower between the atoms, on top of the face, or where a neighbour has filled the site, none of which is sought here, and nor is any barrier.", "known_errors": ["Our check against measurements, mostly quoted ones, had only lone atoms in pure metals, with no halogen and only two on a lattice site. It added the interstitials' zero-point energies. For the deepest H's energy against the enthalpy of solution in the bulk, in 14 cases (H), rev-vdW-DF2 was off by a mean 0.11 eV (24% of their mean size), and by 21% in the changes between them, which met our mark. The first figure is 42% in RPBE, 52% in BEEF-vdW and 23% in r²SCAN+rVV10. For the face's state against the deepest, beside the enthalpy of segregation, in 15 cases (C, S, Si and H), rev-vdW-DF2 was off by a mean 0.29 eV (23% of their mean size), and by 56% in the changes between them, which missed our mark. The first figure is 25% in RPBE, 25% in BEEF-vdW and 30% in r²SCAN+rVV10. Those on a lattice site were off by 0.70 eV (50%) and 0.75 eV (79%), against measurements that we had marked beforehand as weak.", "In random samples, the differences between a case's states and tops moved by a mean 0.01 eV (1% of their mean size) and at most 0.10 eV, in 174 cases, with two more k-points each way in rev-vdW-DF2. Lone atoms' formation energies then moved by a mean 0.01 eV (1% of their mean size) and at most 0.14 eV, in 171 cases. The Bader charges' grid wasn't tested.", "Our DFT code, a second code with its own datasets, differed on the energies between states and tops by a mean 0.02 eV (1% of their mean size) and at most 0.14 eV, in 122 cases, and in r²SCAN+rVV10 by a mean 0.02 eV (1% of their mean size) and at most 0.15 eV, in 122 cases. It didn't repeat the formation energies.", "On lattice sites, a larger slab moved those differences in rev-vdW-DF2 by a mean 0.11 eV (13% of their mean size) and at most 0.53 eV, in 18 cases, and the formation energies by a mean 0.09 eV (5% of their mean size) and at most 0.59 eV, in 20 cases.", "Between the atoms, a larger slab moved those differences in rev-vdW-DF2 by a mean 0.08 eV (4% of their mean size) and at most 0.37 eV, in 9 cases, and the formation energies by a mean 0.05 eV (4% of their mean size) and at most 0.20 eV, in 9 cases.", "With three times the starts, on the same potential, 1 of 119 states and 1 of 15 tops were new or over 0.05 eV lower."], "sites": [{"site_under_the_outermost_atoms_Å": 0.6, "the_guest_lies": "beside or over the vacancy, rather than in it", "formation_energy_eV": {"rev-vdW-DF2": 2.13, "RPBE": 2.78, "BEEF-vdW": 2.44, "r²SCAN+rVV10": 2.51, "range": "0.65 eV, 26% of their mean size", "signs": "agree"}, "energy_over_that_at_3.5_Å_eV": {"rev-vdW-DF2": -0.25, "RPBE": -0.16, "BEEF-vdW": -0.36, "r²SCAN+rVV10": -0.25, "range": "0.20 eV, 78% of their mean size", "signs": "agree"}, "in_rev-vdW-DF2": {"move_off_the_site_Å": 1.1, "height_over_the_clean_face's_outermost_atoms_Å": -1.09, "nearest_neighbours_Å": {"Si": [1.8, 1.86, 1.91], "Ir": [2.24]}, "bader_charge_e": -1.98, "largest_move_of_a_film_atom_Å": 0.49, "it_and_its_neighbours_Å": "N 0.00 0.00 -1.09; Si 1.58 -0.45 -1.81; Si -0.04 -1.60 -0.14; Si -1.13 -0.69 -2.47; Ir 1.03 1.98 -0.97"}}, {"site_under_the_outermost_atoms_Å": 0.8, "the_guest_lies": "beside or over the vacancy, rather than in it", "formation_energy_eV": {"rev-vdW-DF2": 2.34, "RPBE": 2.85, "BEEF-vdW": 2.59, "r²SCAN+rVV10": 2.7, "range": "0.51 eV, 19% of their mean size", "signs": "agree"}, "energy_over_that_at_3.5_Å_eV": {"rev-vdW-DF2": -0.05, "RPBE": -0.09, "BEEF-vdW": -0.21, "r²SCAN+rVV10": -0.06, "range": "0.16 eV, 156% of their mean size", "signs": "agree"}, "in_rev-vdW-DF2": {"move_off_the_site_Å": 1.42, "height_over_the_clean_face's_outermost_atoms_Å": -0.28, "nearest_neighbours_Å": {"Si": [1.74, 1.81], "Ir": [2.01]}, "bader_charge_e": -1.74, "largest_move_of_a_film_atom_Å": 0.32, "it_and_its_neighbours_Å": "N 0.00 0.00 -0.28; Si -1.55 -0.73 0.02; Si -0.68 0.93 -1.68; Ir 1.67 1.10 -0.48"}}, {"site_under_the_outermost_atoms_Å": 3.5, "the_guest_lies": "beside or over the vacancy, rather than in it", "formation_energy_eV": {"rev-vdW-DF2": 2.39, "RPBE": 2.93, "BEEF-vdW": 2.81, "r²SCAN+rVV10": 2.76, "range": "0.54 eV, 20% of their mean size", "signs": "agree"}, "in_rev-vdW-DF2": {"move_off_the_site_Å": 1.15, "height_over_the_clean_face's_outermost_atoms_Å": -3.62, "nearest_neighbours_Å": {"Si": [1.85, 1.85, 1.86], "Ir": [2.13]}, "bader_charge_e": -1.99, "largest_move_of_a_film_atom_Å": 0.67, "it_and_its_neighbours_Å": "N 0.00 0.00 -3.62; Si -1.00 1.29 -2.75; Si 1.28 -0.90 -2.62; Si -0.02 0.04 -5.47; Ir 1.39 1.61 -3.78"}}], "doubts": ["Some of these results are doubtful; see the notes after them."], "notes_on_the_results": {"doubts": ["The state at 0.8 Å may be a magnet, as its test with spin gave no usable energy.", "The state at 3.5 Å has a whole plane of the film shifted sideways by 0.3 Å, so its energy may depend on the slab's size."]}, "run_times": ["rev-vdW-DF2 single points on a crystal at several volumes in VASP, 2 runs (1 to 8 atoms): 359 to 931 s each on 16 vCPUs (AMD EPYC).", "RPBE single points on a crystal at several volumes in VASP, 2 runs (1 to 8 atoms): 35 to 225 s each on 16 vCPUs (AMD EPYC).", "BEEF-vdW single points on a crystal at several volumes in VASP, 2 runs (1 to 8 atoms): 226 to 875 s each on 16 vCPUs (AMD EPYC, Intel Xeon).", "r²SCAN+rVV10 single points on a crystal at several volumes in VASP, 2 runs (1 to 8 atoms): 80 to 589 s each on 16 vCPUs (AMD EPYC).", "a search with the learned potential PET-MAD, 4 runs (64 atoms): 64 to 78 s each on 16 vCPUs (AMD EPYC).", "rev-vdW-DF2 relaxation of a slab in VASP, with the learned potential PET-MAD choosing the steps, 8 runs (64 atoms): 829 to 1,583 s each on 16 vCPUs (AMD EPYC, Intel Xeon).", "rev-vdW-DF2 single point on a slab in VASP, with Bader's charges by critic2, 5 runs (64 atoms): 484 to 677 s each on 16 vCPUs (AMD EPYC).", "RPBE, BEEF-vdW and r²SCAN+rVV10 single points on a slab in VASP, 4 runs (64 atoms): 1,729 to 4,665 s each on 16 vCPUs (AMD EPYC, Intel Xeon).", "rev-vdW-DF2 test for spin in VASP, 4 runs (64 atoms): 1,241 to 6,299 s each on 16 vCPUs (AMD EPYC, Intel Xeon).", "rev-vdW-DF2 relaxation of a molecule, and its single points in four functionals, in VASP, 2 runs (2 to 4 atoms): 132 to 197 s each on 16 vCPUs (AMD EPYC, Intel Xeon)."]}